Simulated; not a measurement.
{"subject": "Diffusion of one Co adatom on bare RuAl(110)", "series": ["Adatoms on bare RuAl(110), in which the adatom changes", "Co adatoms on bare faces of compounds and semiconductors, in which the substrate changes"], "substrate": "The cell has Al₃₂Ru₃₂ and one adatom, in 11.91 × 10.31 Å at 125°, and is 21.8 Å high. The slab was cut from the bulk crystal, with 4 atomic layers. The lowest 2 are held at the bulk's places. Its lattice constants are r²SCAN+rVV10's. In r²SCAN+rVV10 this slab is slightly lower with weak magnetic moments, which may be an artefact of the functional. The clean slab was relaxed in each semilocal method, also from one random shake, which found nothing lower by over 0.02 eV.", "method": {"rev-vdW-DF2": "Plane-wave PAW in the DFT code, with a cutoff of 420 eV (the middle of a smooth one), 3 × 3 k-points centred on Γ, Gaussian smearing of 0.15 eV extrapolated to zero, and a dipole correction. Spin is collinear, with a free moment. Each site and saddle is converged to 0.03 eV/Å on DFT's own forces, and each saddle's DFT curvature along its path is negative or nearly zero, unless a doubt says otherwise. Forces had an SCF tolerance of 1e-6 eV an atom, which is looser than the default. Each energy had the default, and the program's search for lower electronic states. In a magnetic slab that search keeps the order of the slab's moments.", "r²SCAN+rVV10": "Converged in the same way in the same cell, with a cutoff of 510 eV. Its points began at rev-vdW-DF2's, and it had no search of its own for other sites or paths.", "RPBE": "Converged in the same way in the same cell, with a cutoff of 420 eV. Its points began at rev-vdW-DF2's, and it had no search of its own for other sites or paths.", "search": "The learned potential PET-OMat-S v1.0.0, corrected to this case's 12 rev-vdW-DF2 points, proposed the structures. From 9 unlike places it found 2 sites and traced 3 paths between sites. Exchange with the surface's atoms isn't covered. Every energy here is DFT's, but which sites a saddle joins, and the stability of each point in other directions, rest on that corrected potential.", "left_out": "The energies have no zero-point or thermal part, and no spin–orbit coupling. The cell is neutral, and the surface has no defects but those named."}, "known_errors": ["Against 87 measured barriers on flat faces, mostly of metals, r²SCAN+rVV10's median error is 26% (0.08 eV), more often too high than too low, which misses our mark of 20%. Between cases that share an adatom or a substrate and differ by over 0.1 eV, it has the right order in 169 of 186 pairs, with a mean error of 47% of the mean difference. The measurements have errors too, and those of different laboratories sometimes differ severalfold. Only 9 of them aren't on metals (Ge(001), Si(001), TiO2(110), graphene), and there the median error is 31% (0.09 eV), or 26% in PBEsol.", "Against 26 measured adsorption energies of metal atoms, nearly all on metals, r²SCAN+rVV10's median error is 26% (0.53 eV; always guessing the measured median gives 15%), and it binds too strongly in 21. That misses our mark of 10%.", "A harder search from other starts, begun on another potential, was made for 19 random cases of this sort (4 slower ones, on the less symmetric faces above all, had not ended, and may do worse). It changed 1 of 18 barriers by over 0.03 eV (+0.12 eV), and 3 more had a value in only one of the searches. Rearranged structures are only met by chance, and it met one over 0.1 eV below the usual search's lowest in 4 of those cases. In one its lowest site was 0.1 eV (3%) lower.", "Thicker or wider slabs of this sort weren't tried with an adatom."], "meanings": "An adsorption energy is from the clean slab and the free atom, and is negative where the atom binds. A barrier for hopping is the highest saddle on the lowest route that was found from the adatom's lowest site to a copy of it, less that site's energy. A structure counts as rearranged, and not as a site, if an atom of the slab has left its place, or if the adatom lies over 2 Å below where it would touch the slab from above (by covalent radii).", "doubts": ["Some of these results are doubtful; see the notes after them."], "energies_eV": {"barrier for hopping, in the easiest direction": {"rev-vdW-DF2": 0.687, "r²SCAN+rVV10": 0.607, "RPBE": 0.593}, "adsorption energy": {"rev-vdW-DF2": -4.16, "r²SCAN+rVV10": -4.004, "RPBE": -3.444}}, "agreement_between_methods": ["The barrier for hopping spans 0.094 eV among these 3 methods, or 15% of their mean size.", "The adsorption energy spans 0.716 eV among these 3 methods, or 19% of their mean size.", "They agree on the sign of each energy that more than one of them gives."], "rates_per_second": {"about": "At 25, 100, 250 and 400 °C, for crossing one copy of that saddle from the site that its barrier counts from, by transition-state theory with no tunnelling or recrossing. Every method takes rev-vdW-DF2's prefactors, which treat the adatom alone, on a held slab, as a quantum harmonic oscillator. The prefactors haven't been checked against measurements, and an error of 0.1 eV in a barrier changes a rate 49-fold at 25 °C and 5.6-fold at 400 °C.", "hopping, in the easiest direction": {"prefactor": "2.6e12, 2.6e12, 2.6e12, 2.6e12 (from vibrations of 2.2, 5.0 and 6.5 THz at the site, and 4.1 and 6.7 THz across the saddle)", "rev-vdW-DF2": "6.4e0, 1.4e3, 6.3e5, 1.9e7", "r²SCAN+rVV10": "1.4e2, 1.7e4, 3.7e6, 7.4e7", "RPBE": "2.5e2, 2.6e4, 5.0e6, 9.4e7", "fastest_over_slowest": "39, 19, 8, 5.1"}}, "routes_in_rev-vdW-DF2": {"barrier for hopping, in the easiest direction": "Routes of this height span the whole plane. On the corrected potential one of them has 1 move, of 3.0 Å, and advances by (-3.0, 0.0) Å."}, "sites_and_saddles_in_rev-vdW-DF2": {"lowest site": {"nearest_neighbours_A": "2 Ru at 2.31", "height_over_the_clean_slab's_outermost_atom_A": 1.64, "most_displaced_atom_of_the_slab": "Ru, by 0.10 Å", "adatom's_Bader_charge_e": -0.23, "adatom's_Hirshfeld_moment_muB": 1.94, "cell's_moment_muB": 2.77, "change_in_the_work_function_eV": -0.22, "atoms_around_the_adatom_A": "Co 0.00 0.00 0.00; Ru 1.59 0.00 -1.67; Ru -1.59 0.00 -1.67; Al 0.00 2.10 -1.58; Al 0.00 -2.10 -1.58; Al 0.00 0.00 -3.78; Al 2.99 2.16 -1.62; Al -2.99 2.16 -1.62; Al 2.99 -2.16 -1.62; Al -2.99 -2.16 -1.62"}, "saddle of the hop": {"energy_over_the_lowest_site_eV": 0.687, "nearest_neighbours_A": "1 Ru at 2.26, 1 Al at 2.33", "height_over_the_clean_slab's_outermost_atom_A": 1.74, "most_displaced_atom_of_the_slab": "Al, by 0.16 Å", "adatom's_Bader_charge_e": -0.31, "adatom's_Hirshfeld_moment_muB": 1.86, "cell's_moment_muB": 2.16, "change_in_the_work_function_eV": -0.28, "adatom's_rough_share_of_the_motion_along_the_path": 0.91, "atoms_around_the_adatom_A": "Co 0.00 0.00 0.00; Ru 0.52 1.26 -1.80; Al -1.06 -0.97 -1.84; Al 1.98 -0.87 -1.68; Ru -2.43 1.21 -1.71; Ru 0.51 -2.98 -1.75; Al -0.99 3.35 -1.73; Ru 0.52 -0.85 -3.87; Ru 3.48 1.24 -1.78"}}, "clean_surface": {"work_function_eV": {"rev-vdW-DF2": 4.91, "r²SCAN+rVV10": 4.83, "RPBE": 4.59}, "top_layer's_d_band_centre_from_the_Fermi_level_eV": {"rev-vdW-DF2": {"Ru": -0.86}}, "largest_Hirshfeld_moment_of_an_atom_muB": {"rev-vdW-DF2": 0.0, "r²SCAN+rVV10": 0.32, "RPBE": 0.0}}, "free_atom": {"moment_muB": {"rev-vdW-DF2": 3.0, "r²SCAN+rVV10": 3.0, "RPBE": 3.0}}, "notes_on_the_results": {"doubts": ["For the lowest site and clean slab, the program warned in r²SCAN+rVV10 that a lower magnetic order may exist.", "The clean slab is magnetic in r²SCAN+rVV10 (up to 0.32 μB on an atom), but not in rev-vdW-DF2 and RPBE. That magnetism may be an error of the functional, which its values then carry."]}, "run_times": ["r²SCAN+rVV10 relaxation of a clean slab (64 atoms): 1,254 s on 16 vCPUs (AMD EPYC).", "rev-vdW-DF2 relaxation of a clean slab, 2 runs (64 atoms): 90 to 283 s each on 16 vCPUs (AMD EPYC).", "search for sites and paths on the learned potential PET-OMat-S v1.0.0 (65 atoms): 81 s on 8 vCPUs (AMD EPYC).", "rev-vdW-DF2 single points that steer the search in the DFT code, 5 runs (65 atoms): 63 to 104 s each on 16 vCPUs (AMD EPYC, Intel Xeon, Intel Xeon 6975P-C).", "search for sites and paths on the learned potential PET-OMat-S v1.0.0, corrected to the DFT points so far, 3 runs (65 atoms): 151 to 255 s each on 8 vCPUs (AMD EPYC).", "rev-vdW-DF2 points that settle a minimum, and its search for lower states, in the DFT code (65 atoms): 159 s on 16 vCPUs (AMD EPYC).", "rev-vdW-DF2 points that settle a saddle, and its search for lower states, in the DFT code (65 atoms): 264 s on 16 vCPUs (AMD EPYC).", "rev-vdW-DF2 single point of a clean slab, with the search for lower states, in the DFT code (64 atoms): 183 s on 16 vCPUs (AMD EPYC).", "rev-vdW-DF2 states of a free atom in the DFT code (1 atoms): 109 s on 8 vCPUs (AMD EPYC).", "rev-vdW-DF2 single points for the adatom's vibrations in the DFT code, 2 runs (65 atoms): 205 to 737 s each on 16 vCPUs (AMD EPYC, Intel Xeon).", "r²SCAN+rVV10 single point of a clean slab, with the search for lower states, in the DFT code (64 atoms): 528 s on 16 vCPUs (AMD EPYC).", "r²SCAN+rVV10 states of a free atom in the DFT code (1 atoms): 152 s on 8 vCPUs (AMD EPYC).", "r²SCAN+rVV10 points that settle a minimum, and its search for lower states, in the DFT code (65 atoms): 396 s on 16 vCPUs (AMD EPYC).", "r²SCAN+rVV10 points that settle a saddle, and its search for lower states, in the DFT code (65 atoms): 723 s on 16 vCPUs (AMD EPYC).", "RPBE relaxation of a clean slab, 2 runs (64 atoms): 79 to 199 s each on 16 vCPUs (AMD EPYC).", "RPBE single point of a clean slab, with the search for lower states, in the DFT code (64 atoms): 186 s on 16 vCPUs (AMD EPYC).", "RPBE states of a free atom in the DFT code (1 atoms): 30 s on 8 vCPUs (AMD EPYC).", "RPBE points that settle a minimum, and its search for lower states, in the DFT code (65 atoms): 203 s on 16 vCPUs (AMD EPYC).", "RPBE points that settle a saddle, and its search for lower states, in the DFT code (65 atoms): 232 s on 16 vCPUs (AMD EPYC)."]}